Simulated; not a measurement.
{"formula": "Zn11In3", "space_group": "Immm", "property": "relaxed structure and formation energy", "method": {"name": "r²SCAN", "program": "dft", "known_error": "On alloys and other crystals with few anions or none in our tests, it missed measured formation enthalpies by 0.05 eV per atom and volumes by 1.5% on average. Its competing phases and elements may have used any of our builds. Put on one zero, their energies agreed within 0.13 meV per atom in nine of ten, but about one magnetic run in fifty ended in another state."}, "notes": ["The hull is built from a list of measured and predicted phases of these elements, in the same method. Most of those were relaxed by a learned potential and then loosely by DFT, which in a few left the potential's cell as it was.", "The states at the Fermi level are averaged over about 0.1 eV.", "A label such as Zn1 counts that element's sites, in the structure's order.", "The formation energy is relative to hcp Zn and tetragonal In.", "Our list of phases has no other structure of this formula, so none was compared."], "structure": {"cell": {"a": 4.099, "b": 9.922, "c": 11.959}, "sites": [["Zn", "2a", 0, 0, 0], ["Zn", "4h", 0, 0.3196, 0.5], ["Zn", "8l", 0, 0.1286, 0.3458], ["Zn", "8l", 0, 0.2171, 0.1351], ["In", "2d", 0.5, 0, 0.5], ["In", "4j", 0.5, 0, 0.2024]], "relaxed_in": "r²SCAN", "before_relaxation": {"source": "a calculated one from the Alexandria database", "space_group": "Immm", "cell": {"a": 4.261, "b": 9.956, "c": 12.017}, "sites": [["Zn", "2a", 0, 0, 0], ["Zn", "4h", 0, 0.3249, 0.5], ["Zn", "8l", 0, 0.1308, 0.3443], ["Zn", "8l", 0, 0.2217, 0.1308], ["In", "2d", 0.5, 0, 0.5], ["In", "4j", 0.5, 0, 0.2067]]}}, "values": {"formation_energy_eV_per_atom": 0.093, "energy_above_hull_meV_per_atom": 96, "cohesive_energy_eV_per_atom": 1.58, "band_gap_eV": 0.0, "states_at_fermi_level_per_eV_per_atom": 0.33, "unenhanced_sommerfeld_coefficient_mJ_per_K2_per_mol_of_atoms": 0.78, "density_g_per_cm3": 7.26, "volume_Å3_per_atom": 17.37, "magnetic_order": "none", "dimensions_of_bonding": 3, "is_polar": false, "nearest_neighbours_Å": {"Zn–Zn": 2.55, "Zn–In": 2.96}, "neighbours": {"Zn1": "8 Zn (4 at 2.69 and 4 at 2.72 Å) and 4 In at 3.17 Å", "Zn2": "8 Zn (4 at 2.63, 2 at 2.64 and 2 at 2.72 Å) and 2 In at 3.01 Å", "Zn3": "5 Zn at 2.55 to 2.67 Å and 4 In (2 at 2.96 and 2 at 3.04 Å)", "Zn4": "6 Zn at 2.57 to 2.69 Å and 4 In (2 at 3.08, 1 at 3.24 and 1 at 3.41 Å) [1 more Zn at 3.23 Å]", "In1": "12 Zn (8 at 3.04 and 4 at 3.24 Å) and 2 In at 3.56 Å", "In2": "14 Zn at 2.96 to 3.41 Å and 1 In at 3.56 Å"}, "lowest_mixture_of_other_formulas": [{"formula": "Zn", "share_of_atoms": 0.679}, {"formula": "ZnIn2", "space_group": "Fm-3m", "share_of_atoms": 0.321, "formation_energy_eV_per_atom": -0.011, "structure_is_from": "Alexandria"}], "energy_above_that_mixture_meV_per_atom": 96}, "notes_on_the_results": {"notes": ["DFT reaches this structure both by itself and after a learned potential has taken the relaxation's first steps. No distortion of lower symmetry was looked for, except any that an order of spins or orbitals brings, so the crystal may be unstable against one.", "No lower state came from starting with parallel spins."]}, "run_times": {"relaxation_and_ground_state": ["The learned potential PET-MAD, first guess at the structure, which DFT may not use (14 atoms): 16 s on 4 vCPUs (AMD EPYC).", "r²SCAN single point, 5 runs (14 atoms): from 18 s (135 k-points, light settings) to 33 s (135 k-points, spin-polarised, light settings) on 4 vCPUs (Intel Xeon), summing to 2.0 min.", "r²SCAN single point (14 atoms, 375 k-points): 18 s on 16 vCPUs (Intel Xeon).", "r²SCAN relaxation, 4 runs (14 atoms): from 7 s (81 k-points, 5 steps) to 51 s (375 k-points, 7 steps) on 16 vCPUs, summing to 1.8 min.", "r²SCAN single point with band energies (14 atoms, 192 k-points, bands at 166 k-points): 12 s on 16 vCPUs (AMD EPYC).", "Together these used 45 vCPU-minutes."]}}